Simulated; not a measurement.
{"material": "amorphous Ta₈₄Zr₁₆ oxide", "nominal_atomic_percent": {"O": 70.76, "Ta": 24.56, "Zr": 4.68}, "how_its_cells_were_made": "The learned potential PET-MAD-S 1.6 cooled 6 melts of about 98 atoms (starting temperature 4200 to 4500 K) at 92 to 99 K/ps, with its pressure corrected to DFT's, to 45% of their starting temperature, and then to 300 K in a few ps. VASP, in r²SCAN+rVV10 without spin, then relaxed each glass's atoms and volume at 0 K. Springs kept the hot anions from pairing. So fast a quench leaves more disorder than a real glass has, and the composition may really crystallise or unmix.", "cell": "Number 3 of 6. One cell's values scatter about the glass's.", "atoms_in_the_cell": {"O": 70, "Ta": 24, "Zr": 5}, "structure": {"method": "A learned potential's quench, last relaxed in r²SCAN+rVV10 by our DFT code.", "cubic_cell_side_angstrom": 11.098, "positions_angstrom": {"O": [[7.56, 9.09, 5.37], [5.77, 3.34, 2.82], [9.4, 2.72, 2.81], [2.41, 2.2, 8.42], [3.73, 0.31, 2.58], [9.55, 3.44, 5.16], [3.04, 2.67, 2.64], [9.15, 9.7, 7.38], [5.99, 1.34, 1.1], [0.71, 6.71, 10.05], [8.33, 6.73, 6.85], [1.9, 7.09, 1.15], [9.22, 10.54, 3.41], [4.4, 1.05, 7.07], [8.99, 1.19, 9.26], [8.8, 1.15, 1.09], [6.32, 2.43, 9.11], [7.55, 3.62, 0.11], [0.78, 1.59, 1.95], [6.94, 10.93, 7.94], [10.24, 3.44, 10.32], [3.92, 3.65, 5.42], [10.83, 10.47, 1.07], [4.36, 3.72, 7.84], [9.15, 5.86, 10.8], [3.63, 8.69, 5.9], [10.92, 0.68, 7.33], [10.72, 5.47, 6.9], [4.35, 3.6, 0.06], [2.62, 1.23, 5.13], [2.31, 7.79, 8.6], [2.53, 6.14, 6.93], [10.25, 9.81, 9.63], [0.88, 4.56, 9.01], [1.05, 2.81, 6.43], [3.25, 5.31, 2.82], [8.06, 4.86, 2.2], [6.94, 7.5, 0.72], [1.64, 10.31, 3.23], [8.11, 4.69, 8.25], [6.23, 5.46, 10.13], [1.43, 4.53, 0.81], [4.12, 8.25, 3.4], [4.32, 7.89, 0.45], [2.2, 9.45, 10.97], [3.38, 5.83, 9.97], [4.56, 8.31, 9.11], [5.82, 8.35, 6.86], [7.46, 10.4, 10.73], [4.91, 10.84, 9.92], [0.78, 1.22, 10.27], [10.57, 5.63, 1.8], [5.5, 5.64, 1.64], [9.08, 5.71, 4.65], [1.25, 7.19, 3.77], [7.42, 8.53, 9.08], [7.03, 1.04, 3.39], [0.92, 9.5, 5.81], [5.79, 9.55, 1.54], [10.99, 7.85, 7.74], [4.93, 6.48, 5.39], [5.1, 5.99, 7.88], [0.55, 4.47, 3.71], [0.06, 1.18, 4.27], [5.76, 10.29, 4.28], [6.9, 4.34, 5.98], [8.71, 0.89, 5.73], [9.76, 3.03, 7.56], [6.56, 7.58, 3.55], [1.43, 10.21, 8.63]], "Ta": [[7.75, 8.36, 7.22], [5.51, 0.84, 8.57], [9.75, 4.58, 3.36], [5.52, 0.11, 2.37], [7.85, 10.86, 4.59], [8.5, 10.54, 9.25], [11.07, 5.08, 10.9], [0.71, 10.52, 10.51], [3.93, 7.51, 7.49], [2.63, 7.62, 10.62], [2.06, 1.1, 3.3], [3.04, 2.39, 6.61], [10.5, 1.9, 5.88], [1.42, 5.74, 2.55], [8.99, 4.82, 6.54], [0.96, 6.29, 8.02], [4.68, 4.6, 9.57], [10.18, 0.74, 2.22], [5.39, 7.47, 2.04], [5.52, 8.43, 4.89], [4.25, 3.9, 1.97], [5.18, 4.83, 6.25], [7.52, 5.63, 0.51], [0.12, 9.73, 7.45]], "Zr": [[5.89, 9.07, 10.48], [8.33, 3.13, 9.37], [2.15, 8.81, 4.35], [7.51, 2.62, 1.88], [0.47, 2.52, 8.71]]}}, "density": {"method": "The volume that VASP's r²SCAN+rVV10 gave after the learned potential's quench.", "known_error": "It was 4% from the measured density (root mean square) in 45 oxide glasses and dense films.", "g_per_cm3": 7.19}, "thermal_conductivity": {"method": "Calculated by the harmonic theory of Allen and Feldman, in r²SCAN+rVV10 without spin, by our plane-wave PAW DFT code. That relaxed the cell's atoms again at its volume, to 0.003 eV/Å, and found its force constants by perturbation theory, at 500 eV and Γ. They were interpolated to 4×4×4 wavevectors, with the long-ranged forces of the Born charges. A mode's diffusivity sums its couplings to the others by the heat flux, and we gave that sum's delta function a Gaussian's standard deviation of 1.1 meV, which is four spacings of the lower half of the modes. The modes have Bose–Einstein statistics, and the structure is frozen at every temperature. Anharmonicity, the long free paths of sound waves, any electrons' heat and a film's interfaces are left out.", "known_error": "It usually reads low, and it failed its check on films. For about 55 bulk oxide glasses at room temperature, it gave a median 0.8 of the measured value, and 0.65 to 1.1 for eight in ten. About a quarter of those were measured as diffusivities, which we multiplied by our own heat capacities. For 19 oxide and nitride films the median was 0.8 too, but that range was 0.5 to 1.6, and it predicted the changes between one laboratory's films no better than assuming none. In–Zn and In–Ga–Zn oxides read 0.45 to 0.75, and no oxide of Hf or Zr could be checked. Other temperatures are nearly unchecked, and the cold values can be much lower still, as Si₃N₄'s was at 100 K.", "at_300_k_w_per_m_k": 0.637, "along_x_y_and_z_at_300_k_w_per_m_k": [0.662, 0.635, 0.614], "by_temperature_w_per_m_k": {"100 K": 0.336, "150 K": 0.449, "200 K": 0.532, "250 K": 0.592, "300 K": 0.637, "400 K": 0.695, "500 K": 0.73, "600 K": 0.751}}, "dielectric_response": {"method": "Perturbation theory in r²SCAN+rVV10 by our DFT code, on a shifted 2×2×2 mesh, with the ions' part from the harmonic modes at Γ. One soft mode can dominate that part in a cell.", "known_error": "These weren't themselves checked against measurements. In 356 oxide cells both constants were a median 2% above those of a method in VASP, whose static constant erred by about 25% against measured oxides. That one was 1.6 to 1.8 times too high for five of nine films with much La or Zr, and only 0.4 to 0.6 of the four highest measured constants, those of Nb₂O₅, SrTa₂O₆, LaLuO₃ and a bismuth borate.", "electronic_dielectric_constant": 4.25, "static_dielectric_constant": 18.0, "mean_born_charges_e": {"O": -2.42, "Ta": 5.94, "Zr": 5.43}}, "run_times": ["r²SCAN+rVV10 relaxation, perturbation theory with a field and Allen–Feldman sums in our DFT code (99 atoms): 545 s on 16 vCPUs (AMD EPYC)."]}